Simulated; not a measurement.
{"material": "amorphous SiO₂/largely crystalline HfO₂ with an oxide layer of 50% Dy and 50% Li", "family": "dipole layers between amorphous silica and largely crystalline hafnia", "design": {"dopant": "Li", "codopant": "Dy", "share": 50}, "added_cations_1e14_per_cm2": {"Dy": 3.63, "Li": 3.63}, "method": "Learned potentials made this structure. NEP89 quenched the two films, and PET-MAD relaxed them, and then, with every mass set to 25 u, melted the middle of the stack at 5000 K, held it at 3200 K for 4.5 ps, cooled it to 1400 K in 9 ps and then to 100 K, and relaxed it. r²SCAN in our DFT code at 500 eV (PAW, Γ point, dipole correction) then relaxed it for up to 12 steps, towards 0.12 eV/Å. Atoms tagged 0 stayed where the potentials put them, and those tagged 2 moved as one body. The undoped stacks' and crystalline oxides' values were calculated beforehand in our DFT code, with the same PAW files. A threshold shift is the vacuum step of a blank, which is the same stack with a layer of HfO₂, less this stack's. The learned potential is poor for open 4f shells, so it melted Y in place of Dy, and only the DFT relaxation tells the two apart. There Dy is trivalent, with its 4f electrons held in the core, so their levels are left out of the gap.", "check_against_measurements": "This method missed its check: for six elements, differences between mean shifts were 0.32 V off, where 0.25 was allowed and predicting no change gives 0.44. That supports a large change's direction, and not its size. The other quantities are unchecked. Measured with Dy alone, in other stacks: about −0.25 V from a 1 nm cap, of which an unknown share reached the interface (Van Elshocht et al., Journal of Vacuum Science and Technology B 27, 209, 2009). No measured shift was compared for Li.", "limits": "There is no silicon channel, gate metal or fixed charge, and the layer was put at the interface by hand. The potentials have no explicit long-range electrostatics. PET-MAD's energies favour large dipoles more than r²SCAN's do, so it probably exaggerates differences between layers. The slab's free faces can set its gap. The melt's height is fixed by an assumed volume for each oxide, which the added thickness mostly repeats.", "note": "This is one small glass. Its step scatters from glass to glass by 0.6 to 1.2 V, depending on the layer, so only the mean of many is a prediction. A state's shares are as our DFT code divides it among the atoms, and another division would give other shares.", "caution": "Some of these results are doubtful; see the notes after them.", "zero_of_the_shifts": "The blank only adds HfO₂ to HfO₂, which should shift nothing, yet its vacuum step lies 0.26 ± 0.05 V from that of the stack with no layer, for an unknown cause. So the zero of these shifts is unsure by about that much, and those from the blank were mostly more negative than the measured ones.", "threshold_shift_of_all_cells_V": {"mean": -0.614, "standard_error": 0.071, "cells": 128, "mean_from_the_stack_with_no_layer": -0.349}, "r2SCAN": {"vacuum_step_hafnia_less_silica_eV": -1.038, "slab_gap_eV": 4.301, "highest_filled_state_shares": {"O": 0.95, "Si": 0.0, "Hf": 0.05, "Dy": 0.0, "Li": 0.0}, "lowest_empty_state_shares": {"O": 0.56, "Si": 0.03, "Hf": 0.33, "Dy": 0.05, "Li": 0.02}, "threshold_shift_V": -0.607, "largest_force_left_eV_per_angstrom": 0.054, "dopants": {"Dy": {"effective_coordination_number": 5.07, "oxygen_bond_angstrom": 2.258, "share_of_its_oxygens_on_Si": 0.38, "share_of_its_oxygens_on_Hf": 0.75}, "Li": {"effective_coordination_number": 2.81, "oxygen_bond_angstrom": 1.948, "share_of_its_oxygens_on_Si": 0.89, "share_of_its_oxygens_on_Hf": 0.33}}, "Si_O_Si_bridges": 43, "oxygens_on_one_Si": 10, "O_O_bonds": 0}, "structure_from_the_learned_potentials": {"cell_angstrom": [10.5, 10.5, 28.0], "elements": "O Si Si O O Si Si O O Si O O Si O O O O O Si O O O O O O O O O Si O O Si O O O Si Si O O O Si O O O Si O O Si O O Si Si Si O Si O O O O Si O O Si Si Si O Si Si O O O O O O Hf O Hf Hf O O O O Hf Hf O Hf O O O O O O Hf Hf O O Hf Hf O O Hf O O Hf Hf O O O O Hf Hf O O Hf O O Hf O O O O O Hf O O Hf O Hf O Hf O O O O Hf O O O Hf O O O O Hf Dy O O Dy O O O Dy O O Li Li Li Li O Dy", "tags": "0111010000010110100011110101010100000000111101111010001110010101110110011122112221212211122212112211221222211112112111221212121112222212112211211111111111111111", "positions_angstrom": [[0.079, 10.281, 7.568], [4.743, 1.481, 14.588], [5.672, 6.077, 10.035], [1.322, 3.461, 9.675], [1.404, 2.57, 7.364], [6.663, 3.166, 9.03], [5.028, 10.358, 6.932], [2.867, 2.865, 5.254], [10.083, 4.404, 7.588], [9.795, 4.608, 5.976], [2.537, 8.238, 8.336], [8.08, 2.832, 9.655], [1.362, 2.436, 5.743], [8.355, 8.347, 11.512], [4.102, 10.472, 10.745], [9.0, 10.304, 5.409], [6.567, 7.39, 9.601], [5.268, 10.115, 8.511], [1.043, 3.939, 8.164], [8.203, 4.44, 5.625], [8.536, 9.177, 8.998], [5.416, 6.404, 11.616], [9.896, 3.316, 11.317], [0.704, 8.967, 10.033], [4.459, 1.349, 6.629], [10.39, 10.17, 12.895], [0.972, 0.906, 5.352], [6.762, 7.422, 15.036], [0.024, 10.211, 5.931], [2.85, 6.957, 12.102], [4.045, 9.175, 6.399], [3.95, 10.193, 12.356], [6.815, 3.069, 7.408], [0.403, 8.743, 5.409], [2.076, 5.134, 7.769], [9.358, 0.05, 8.62], [3.682, 5.298, 7.991], [0.218, 3.483, 5.216], [10.279, 6.094, 5.526], [7.656, 1.917, 5.289], [4.358, 7.059, 12.654], [2.373, 10.071, 12.618], [6.395, 4.674, 9.607], [1.464, 1.863, 11.874], [0.621, 7.326, 6.149], [4.631, 8.744, 12.911], [2.281, 4.188, 15.505], [5.479, 0.369, 9.898], [6.653, 10.016, 10.603], [2.228, 7.192, 5.939], [1.169, 0.654, 12.96], [4.264, 2.882, 6.1], [7.805, 0.562, 6.154], [8.265, 0.832, 7.699], [8.925, 2.116, 10.791], [5.663, 1.974, 9.634], [4.152, 5.69, 9.503], [6.435, 10.212, 6.15], [4.238, 3.925, 7.357], [1.469, 6.187, 11.68], [4.31, 6.599, 7.238], [1.21, 6.449, 10.082], [3.308, 7.849, 6.948], [0.997, 3.299, 11.248], [1.106, 7.777, 9.065], [9.726, 0.932, 9.948], [7.058, 3.302, 5.837], [7.544, 8.632, 10.188], [0.262, 6.616, 12.644], [5.545, 3.432, 5.221], [0.199, 7.421, 7.734], [8.162, 1.532, 12.075], [1.7, 9.381, 16.898], [4.537, 3.075, 14.853], [4.247, 3.823, 21.258], [0.365, 3.826, 22.733], [5.819, 9.052, 18.692], [6.165, 5.626, 15.171], [5.662, 5.578, 20.776], [3.132, 5.573, 20.97], [2.807, 0.322, 22.781], [9.672, 9.392, 17.126], [6.91, 2.072, 22.359], [3.727, 3.603, 16.843], [8.384, 5.574, 20.971], [6.911, 9.072, 22.359], [4.699, 1.884, 17.188], [10.017, 2.028, 17.045], [7.018, 3.973, 18.931], [8.056, 7.322, 22.783], [5.616, 3.826, 22.731], [5.66, 2.076, 20.773], [0.722, 2.954, 15.563], [1.662, 9.071, 22.36], [10.056, 4.567, 16.261], [7.469, 2.368, 17.008], [1.661, 5.572, 22.361], [4.248, 7.323, 21.26], [7.052, 7.372, 18.702], [9.861, 3.627, 19.123], [1.661, 2.072, 22.359], [0.365, 0.326, 22.732], [4.462, 0.24, 19.139], [9.498, 3.823, 21.259], [9.497, 7.325, 21.259], [0.365, 7.328, 22.735], [0.41, 2.077, 20.775], [6.272, 0.958, 14.792], [9.755, 0.404, 19.06], [8.521, 7.573, 17.204], [5.837, 5.705, 18.674], [3.134, 9.072, 20.971], [3.821, 0.363, 15.337], [8.659, 3.915, 17.575], [8.057, 0.322, 22.781], [4.398, 3.853, 18.934], [8.408, 0.515, 17.257], [10.038, 3.303, 14.034], [2.806, 7.32, 22.783], [3.133, 2.075, 20.97], [7.211, 9.243, 16.96], [8.383, 9.074, 20.971], [3.275, 0.2, 17.415], [2.807, 3.822, 22.784], [2.105, 2.356, 17.347], [9.497, 0.324, 21.258], [1.825, 0.319, 18.964], [5.979, 2.19, 18.708], [6.994, 0.433, 18.773], [4.246, 0.324, 21.258], [5.615, 0.327, 22.731], [0.412, 5.578, 20.776], [8.383, 2.074, 20.969], [5.614, 7.326, 22.734], [0.519, 9.225, 18.6], [0.412, 9.076, 20.775], [9.82, 7.526, 18.806], [4.516, 6.162, 13.993], [6.912, 5.572, 22.36], [5.662, 9.076, 20.776], [4.586, 7.299, 19.158], [7.611, 5.627, 16.94], [8.057, 3.822, 22.783], [0.648, 1.979, 18.758], [0.058, 9.482, 15.144], [4.531, 1.055, 12.992], [7.518, 4.494, 14.279], [8.073, 2.205, 14.137], [4.576, 9.143, 17.107], [1.24, 1.155, 14.511], [9.619, 7.428, 15.445], [5.731, 9.302, 15.289], [4.959, 5.259, 16.791], [1.738, 4.556, 11.981], [8.571, 10.125, 12.202], [2.087, 10.161, 10.089], [3.326, 4.471, 13.968], [10.216, 8.41, 11.625], [8.85, 0.43, 15.233], [9.552, 5.554, 14.268]]}, "structure_after_r2SCAN": {"cell_angstrom": [10.5, 10.5, 28.0], "elements": "O Si Si O O Si Si O O Si O O Si O O O O O Si O O O O O O O O O Si O O Si O O O Si Si O O O Si O O O Si O O Si O O Si Si Si O Si O O O O Si O O Si Si Si O Si Si O O O O O O Hf O Hf Hf O O O O Hf Hf O Hf O O O O O O Hf Hf O O Hf Hf O O Hf O O Hf Hf O O O O Hf Hf O O Hf O O Hf O O O O O Hf O O Hf O Hf O Hf O O O O Hf O O O Hf O O O O Hf Dy O O Dy O O O Dy O O Li Li Li Li O Dy", "tags": "0111010000010110100011110101010100000000111101111010001110010101110110011122112221212211122212112211221222211112112111221212121112222212112211211111111111111111", "positions_angstrom": [[0.079, 10.281, 7.568], [4.861, 1.572, 14.48], [5.691, 6.1, 10.009], [1.361, 3.484, 9.665], [1.404, 2.57, 7.364], [6.678, 3.18, 9.027], [5.028, 10.358, 6.932], [2.867, 2.865, 5.254], [10.083, 4.404, 7.588], [9.795, 4.608, 5.976], [2.537, 8.238, 8.336], [8.096, 2.862, 9.653], [1.362, 2.436, 5.743], [8.364, 8.394, 11.528], [4.109, 10.486, 10.707], [9.0, 10.304, 5.409], [6.586, 7.418, 9.589], [5.268, 10.115, 8.511], [1.043, 3.939, 8.164], [8.203, 4.44, 5.625], [8.544, 9.182, 9.002], [5.449, 6.425, 11.588], [9.938, 3.34, 11.285], [0.711, 8.985, 10.018], [4.459, 1.349, 6.629], [10.459, 10.242, 12.834], [0.972, 0.906, 5.352], [6.886, 7.514, 14.855], [0.024, 10.211, 5.931], [2.901, 7.019, 12.06], [4.045, 9.175, 6.399], [4.005, 10.241, 12.324], [6.815, 3.069, 7.408], [0.403, 8.743, 5.409], [2.076, 5.134, 7.769], [9.358, 0.05, 8.62], [3.682, 5.298, 7.991], [0.218, 3.483, 5.216], [10.279, 6.094, 5.526], [7.656, 1.917, 5.289], [4.409, 7.117, 12.617], [2.436, 10.118, 12.621], [6.408, 4.695, 9.58], [1.547, 1.915, 11.832], [0.621, 7.326, 6.149], [4.691, 8.794, 12.862], [2.418, 4.294, 15.388], [5.494, 0.388, 9.882], [6.667, 10.045, 10.596], [2.228, 7.192, 5.939], [1.237, 0.72, 12.917], [4.264, 2.882, 6.1], [7.805, 0.562, 6.154], [8.265, 0.832, 7.699], [8.962, 2.141, 10.77], [5.674, 1.992, 9.626], [4.164, 5.696, 9.498], [6.435, 10.212, 6.15], [4.238, 3.925, 7.357], [1.523, 6.239, 11.649], [4.31, 6.599, 7.238], [1.244, 6.464, 10.055], [3.308, 7.849, 6.948], [1.039, 3.343, 11.236], [1.106, 7.789, 9.056], [9.741, 0.953, 9.926], [7.058, 3.302, 5.837], [7.553, 8.656, 10.198], [0.318, 6.695, 12.595], [5.545, 3.432, 5.221], [0.199, 7.421, 7.734], [8.207, 1.568, 12.059], [1.839, 9.493, 16.779], [4.655, 3.165, 14.727], [4.415, 3.945, 21.14], [0.533, 3.948, 22.614], [5.966, 9.161, 18.572], [6.29, 5.734, 15.071], [5.83, 5.7, 20.657], [3.3, 5.695, 20.852], [2.975, 0.444, 22.662], [9.816, 9.484, 17.048], [7.078, 2.194, 22.24], [3.857, 3.721, 16.722], [8.552, 5.696, 20.852], [7.079, 9.194, 22.24], [4.838, 2.005, 17.067], [10.152, 2.126, 16.93], [7.173, 4.088, 18.813], [8.224, 7.444, 22.664], [5.784, 3.948, 22.612], [5.828, 2.198, 20.654], [0.854, 3.072, 15.472], [1.83, 9.193, 22.241], [10.195, 4.68, 16.165], [7.613, 2.472, 16.878], [1.829, 5.694, 22.242], [4.416, 7.446, 21.141], [7.2, 7.472, 18.608], [10.005, 3.739, 18.997], [1.829, 2.194, 22.24], [0.533, 0.448, 22.613], [4.618, 0.362, 19.016], [9.666, 3.945, 21.14], [9.665, 7.447, 21.14], [0.533, 7.45, 22.616], [0.578, 2.199, 20.656], [6.387, 1.046, 14.686], [9.91, 0.515, 18.952], [8.681, 7.678, 17.145], [5.975, 5.812, 18.564], [3.302, 9.194, 20.852], [3.926, 0.477, 15.235], [8.789, 4.021, 17.463], [8.225, 0.444, 22.662], [4.56, 3.967, 18.832], [8.558, 0.61, 17.154], [10.157, 3.411, 13.955], [2.974, 7.442, 22.664], [3.301, 2.197, 20.851], [7.352, 9.322, 16.85], [8.551, 9.196, 20.852], [3.417, 0.313, 17.306], [2.975, 3.944, 22.665], [2.242, 2.502, 17.257], [9.665, 0.446, 21.139], [1.974, 0.434, 18.845], [6.122, 2.307, 18.584], [7.14, 0.545, 18.648], [4.414, 0.446, 21.139], [5.783, 0.449, 22.613], [0.58, 5.7, 20.657], [8.551, 2.196, 20.85], [5.782, 7.448, 22.615], [0.685, 9.332, 18.498], [0.58, 9.198, 20.656], [9.976, 7.635, 18.734], [4.578, 6.234, 13.957], [7.08, 5.694, 22.241], [5.83, 9.198, 20.657], [4.734, 7.417, 19.032], [7.752, 5.745, 16.808], [8.225, 3.944, 22.664], [0.785, 2.09, 18.646], [0.192, 9.537, 15.068], [4.628, 1.112, 12.894], [7.621, 4.576, 14.189], [8.192, 2.304, 14.099], [4.723, 9.262, 16.99], [1.322, 1.247, 14.452], [9.749, 7.522, 15.382], [5.886, 9.401, 15.182], [5.098, 5.367, 16.692], [1.781, 4.611, 11.952], [8.613, 10.177, 12.226], [2.144, 10.126, 10.052], [3.457, 4.543, 13.856], [10.245, 8.466, 11.616], [8.961, 0.486, 15.14], [9.623, 5.65, 14.208]]}, "notes_on_the_results": {"known_limit": "Where our DFT code holds a lanthanide's 4f shell in the core, it uses pslibrary's PAW files with an added f projector. That projector was set by agreement with VASP, so a repeat in VASP isn't wholly independent. "}, "run_times": ["melt and quench of 2 cells with the learned potential PET-MAD, 64 runs (160 atoms): 2,082 to 7,195 s each on 4 vCPUs (AMD EPYC, Intel Xeon).", "r²SCAN relaxation in our DFT code, 128 runs (160 atoms): 103 to 866 s each on 16 vCPUs (AMD EPYC, Intel Xeon).", "HSE06 single point in our DFT code, 4 runs (160 atoms): 633 to 886 s each on 16 vCPUs (AMD EPYC, Intel Xeon)."]}